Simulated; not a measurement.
{"formula": "LaGaO3", "space_group": "Pnma", "property": "relaxed structure and ground state", "method": {"name": "r²SCAN", "program": "ABINIT 10.8.3", "in_general": "The crystal is relaxed with density functional theory in ABINIT, a plane-wave PAW code, using r²SCAN, a meta-GGA functional, with spin. DFT starts from a learned potential's guess (PET-MAD or PET-OMat) where that lies near the starting structure, and from the starting structure too where the guess goes far. A few collinear magnetic orders are tried wherever a moment survives, and the relaxation keeps the starting symmetry unless such an order lowers it. All this is at 0 K, for perfectly ordered crystals, without zero-point energy, spin–orbit coupling, a Hubbard U or long-range dispersion forces. ABINIT's PAW files are the JTH set, which was made with PBE.", "caveats": ["With this program's PAW files, the formation energies of some oxides, nitrides and fluorides lay 0.04 to 0.07 eV per atom from another program's in tests."]}, "values": {"volume_Å3_per_atom": 11.87, "density_g_per_cm3": 7.18, "formation_energy_eV_per_atom": -2.94, "band_gap_eV": 4.32, "least_direct_gap_eV": 4.42, "magnetic_order": "none"}, "structure": {"cell": {"a": 5.507, "b": 7.794, "c": 5.532}, "sites": [["La", "4c", 0.0196, 0.25, 0.4947], ["Ga", "4a", 0, 0, 0], ["O", "4c", -0.0082, 0.25, 0.9315], ["O", "8d", 0.2272, 0.5367, 0.7278]], "relaxed_in": "r²SCAN", "starting_structure": "a measured one from the Crystallography Open Database", "before_relaxation": {"space_group": "Pnma", "cell": {"a": 5.49, "b": 7.771, "c": 5.523}, "sites": [["La", "4c", 0.0175, 0.25, 0.4964], ["Ga", "4a", 0, 0, 0], ["O", "4c", 0.005, 0.25, 0.9335], ["O", "8d", 0.219, 0.5371, 0.72]]}}, "measured": ["Measured at an unlisted temperature: a = 5.490 Å, b = 7.771 Å and c = 5.523 Å (Vasylechko et al., Materials Research Bulletin 35, 333, 2000; COD 1526869). The relaxed volume is 0.8% larger. In the measured cell, the relaxed fractional coordinates put every atom within 0.08 Å of its measured place."], "notes_on_the_results": {"notes": ["Relaxed LaGaO₃: space group Pnma, 20 atoms in the primitive cell, 11.87 Å³ per atom, 7.18 g/cm³", "Neighbours: La has 9 O at 2.42 to 2.93 Å [3 more O at 3.12 to 3.15 Å]. Ga has 6 O (4 at 1.98 and 2 at 1.99 Å) [GaO₆ octahedron]. O1 has 2 Ga at 1.99 Å (158° apart) and 3 La (1 at 2.42, 1 at 2.63 and 1 at 2.93 Å). O2 has 2 Ga at 1.98 Å (160° apart) and 3 La (1 at 2.47, 1 at 2.62 and 1 at 2.82 Å). The shortest La–Ga distance is 3.29 Å, La–La 3.86 Å and Ga–Ga 3.90 Å.", "Formation energy: −2.940 eV per atom, from double hcp La (space group P6_3/mmc), α-Ga (space group Cmce) and O₂ molecules.", "Magnetism: no moments survive from a start with parallel spins.", "Band gap (r²SCAN): 4.32 eV, indirect, from the zone-boundary point k = (0.5, 0, 0.5) to Γ. The least direct gap is 4.42 eV, at Γ. Here k is in the reciprocal axes of the conventional cell."]}, "run_times": {"this_calculation": ["ABINIT, r²SCAN single point, 2 runs (20 atoms): 5.5 min (96 k-points) and 5.5 min (24 k-points, spin-polarised, light settings) on 16 vCPUs (AMD EPYC).", "The learned potential PET-OMat, finite-difference Hessian to precondition DFT's relaxation (20 atoms): 13 s on 4 vCPUs (Intel Xeon).", "ABINIT, r²SCAN relaxation (20 atoms, 24 k-points, 4 steps): 12 min on 16 vCPUs (AMD EPYC).", "ABINIT, r²SCAN single point with band energies (20 atoms, 36 k-points, bands at 89 k-points): 26 min on 16 vCPUs (AMD EPYC).", "Together these used 13 vCPU-hours."]}}